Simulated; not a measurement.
{"formula": "Cs3Cd2Cl4F3", "space_group": "Imm2", "property": "spin–orbit splittings at the band edges", "method": {"name": "r²SCAN with spin–orbit coupling", "program": "dft", "known_error": "In our tests on 11 semiconductors with no atom heavier than tellurium, r²SCAN's split-off energies were typically 5% under the measured ones (in Carrier and Wei, arXiv:cond-mat/0403409), while its gaps are usually too narrow, and its spin splittings have had only one test against measurement (Sakano et al., arXiv:1205.3005)."}, "notes": ["The bands, and so the gap, were made self-consistent with spin–orbit coupling, with no atom moved.", "Coordinates of k are in the reciprocal axes of the conventional cell.", "The remaining notes are on the crystal's structure and ground state.", "The gap of a halide in r²SCAN+rVV10 is typically 25 to 35% too narrow, by our tests."], "structure": {"cell": {"a": 4.504, "b": 26.572, "c": 5.227}, "sites": [["Cs", "2a", 0, 0, 0], ["Cs", "4d", 0, 0.1843, 0.0452], ["Cd", "4d", 0, 0.4157, 0.0436], ["Cl", "4d", 0, 0.3152, 0.0458], ["Cl", "4d", 0, 0.4091, 0.5469], ["F", "2b", 0, 0.5, 0.059], ["F", "4d", 0, 0.082, 0.5504]], "relaxed_in": "r²SCAN+rVV10", "starting_structure": "a calculated one from the Alexandria database"}, "values": {"r²SCAN_gap_without_the_coupling_eV": 3.85, "r²SCAN_gap_with_the_coupling_eV": 3.85, "valence_top_at": "zone-boundary point k = (0.5, 0, 0.5)", "conduction_bottom_at": "Γ", "valence_spin_splitting_meV": 0, "valence_spin_splitting_coefficient_α_eV_Å": "under 0.05", "conduction_spin_splitting_meV": 0, "conduction_spin_splitting_coefficient_α_eV_Å": "under 0.05"}, "ground_state": {"method": "r²SCAN+rVV10", "program": "dft", "energy_above_hull_meV_per_atom": 48, "magnetic_order": "none"}, "notes_on_the_results": {"notes": ["Without the coupling, neither edge is a threefold level that lies clear of the other bands, so no split-off energy is given.", "Spins at the valence edge: the band's two branches lie within 1 meV of each other. Near the zone-boundary point k = (0.5, 0, 0.5) they have no splitting that is linear in k, or one with a coefficient under 0.05 eV Å. The fit gives about 0.005, which is too small to be resolved here.", "Spins at the conduction edge: the band's two branches lie within 1 meV of each other. Near Γ they have no splitting that is linear in k, or one with a coefficient under 0.05 eV Å."]}, "run_times": {"this_property": ["r²SCAN single point, 2 runs (12 atoms): 18 s (35 k-points) and 52 s (128 k-points) on 4 vCPUs (Intel Xeon).", "r²SCAN single point with band energies, 2 runs (12 atoms, 35 k-points): 17 s (bands at 13 k-points) and 34 s (bands at 50 k-points) on 4 vCPUs (Intel Xeon).", "r²SCAN+SOC single point with band energies (12 atoms, 35 k-points, with a search for the band edges over many further k-points): 74 s on 16 vCPUs (Intel Xeon).", "Together these used 28 vCPU-minutes."]}}